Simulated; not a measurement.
{"formula": "Gd2Sn2O7", "space_group": "Fd-3m", "property": "core-level binding energy in X-ray photoemission", "of": {"line": "O 1s"}, "method": {"name": "HSE06 without the valence electrons' spin–orbit coupling, with a core electron taken out of one atom in a supercell of 88 atoms, and the valence electrons relaxed (ΔSCF)", "program": "dft", "known_error": "In our tests without moments, this calculation in HSE06 missed 25 measured lines of B to Ti by 0.45 eV on average, mostly on the low side."}, "notes": ["The spins were started in the crystal's antiferromagnetic order.", "Counted from the valence band's top, an energy tells as much of that top as of the atom's charge, and a spectrum that is counted from the Fermi level would lie higher.", "The sites of O are numbered as the structure lists them, and a value without a site is the mean over its atoms.", "The energies are the calculation's own, with no measured line to set their scale. In the supercell, the DFT code's search for a lower state of the electrons was off. Satellites, vibrations and surfaces are left out.", "The remaining notes are on the crystal's structure and ground state.", "The gap in r²SCAN is typically 20 to 30% too narrow, by our tests.", "r²SCAN can choose the wrong magnetic order, or give one to a crystal that really has none."], "values": {"binding_energy_from_the_valence_band_top_eV": 526.55, "binding_energy_from_the_valence_band_top_by_site_eV": {"O1": 526.54, "O2": 526.55}, "counted_from": "the valence band's top"}, "structure": {"origin_choice": 2, "cell": {"a": 10.478}, "sites": [["Gd", "16c", 0, 0, 0], ["Sn", "16d", 0.5, 0.5, 0.5], ["O", "8a", 0.125, 0.125, 0.125], ["O", "48f", 0.4144, 0.125, 0.125]], "relaxed_in": "r²SCAN", "starting_structure": "a calculated one from the Materials Project"}, "ground_state": {"method": "r²SCAN", "program": "dft", "energy_above_hull_meV_per_atom": 0, "magnetic_order": "antiferromagnetic"}, "notes_on_the_results": {"notes": ["The same calculation in plain r²SCAN gives a mean of 527.93 eV. Part of that difference is the core's own, and alike in all of the element's crystals.", "The hole leaves the supercell charged. The DFT code adds 0.42 eV for its periodic images, with the electrons' permittivity of 4.6 that it gives in PBEsol."]}, "run_times": {"this_property": ["HSE06 single point (22 atoms, 16 k-points, spin-polarised): 46 s on 16 vCPUs (AMD EPYC).", "PBEsol DFPT permittivity and Born charges with their ground state (22 atoms, 3×3×3 k-mesh, 4×4×4 k-mesh for the field's response in a reduced basis, spin-polarised): 2.4 min on 16 vCPUs (AMD EPYC).", "pydefect, image-charge correction: 2 s on 4 vCPUs (Intel Xeon).", "HSE06 ΔSCF core-level binding energy from a ground state and a core-hole run, 2 runs (88 atoms, 4 k-points, spin-polarised): 30 to 35 min each on 32 vCPUs (AMD EPYC).", "r²SCAN single point (22 atoms, 16 k-points, spin-polarised): 12 s on 4 vCPUs (AMD EPYC).", "r²SCAN ΔSCF core-level binding energy from a ground state and a core-hole run, 2 runs (88 atoms, 4 k-points, spin-polarised): 2.1 to 2.2 min each on 16 vCPUs (AMD EPYC).", "Together these used 37 vCPU-hours."]}}